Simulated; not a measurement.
{"formula": "Mg2Ni3Sn", "space_group": "P6_3/mmc", "property": "relaxed structure and formation energy", "method": {"name": "r²SCAN", "program": "dft", "known_error": "On alloys and other crystals with few anions or none in our tests, it missed measured formation enthalpies by 0.05 eV per atom and volumes by 1.5% on average. Its competing phases and elements may have used any of our builds. Put on one zero, their energies agreed within 0.13 meV per atom in nine of ten, but about one magnetic run in fifty ended in another state."}, "notes": ["A learned potential took the relaxation's first steps, and DFT finished it. No distortion of lower symmetry was looked for, except any that an order of spins or orbitals brings, so the crystal may be unstable against one.", "The values with spin–orbit coupling rest on a further run, with no atom moved. All the others leave it out.", "The hull is built from a list of measured and predicted phases of these elements, in the same method. Most of those were relaxed by a learned potential and then loosely by DFT, which in a few left the potential's cell as it was.", "In our tests the cohesive energies of 22 transition metals missed by 0.4 eV per atom on average, and a compound carries its elements' errors in proportion.", "The states at the Fermi level are averaged over about 0.1 eV.", "The formation energy is relative to hcp Mg, ferromagnetic fcc Ni and grey Sn.", "r²SCAN puts grey tin, the reference for Sn, about 0.1 eV per atom too far below white tin, the metal (against the real difference in Mehl et al., arXiv:2010.07168). So a metal's formation energy can be about 0.1 eV too high for each Sn atom, as our fit to measured intermetallics also finds, with a wide scatter. That changes its energy above the hull only where elemental Sn is a competing phase."], "values": {"formation_energy_eV_per_atom": -0.222, "energy_above_hull_meV_per_atom": 7, "cohesive_energy_eV_per_atom": 3.66, "band_gap_eV": 0.0, "states_at_fermi_level_per_eV_per_atom": 0.44, "unenhanced_sommerfeld_coefficient_mJ_per_K2_per_mol_of_atoms": 1.03, "density_g_per_cm3": 6.4, "volume_Å3_per_atom": 14.85, "magnetic_order": "none", "formation_energy_with_spin_orbit_eV_per_atom": -0.222, "band_gap_with_spin_orbit_eV": 0.0, "states_at_fermi_level_with_spin_orbit_per_eV_per_atom": 0.44, "dimensions_of_bonding": 3, "is_polar": false, "nearest_neighbours_Å": {"Ni–Ni": 2.37, "Ni–Sn": 2.53, "Mg–Mg": 2.86}, "neighbours": {"Mg": "4 Mg (1 at 2.86 and 3 at 3.14 Å), 9 Ni (3 at 2.88 and 6 at 2.92 Å) and 3 Sn at 2.99 Å", "Ni": "4 Ni (2 at 2.37 and 2 at 2.73 Å), 2 Sn at 2.53 Å and 6 Mg (2 at 2.88 and 4 at 2.92 Å) [icosahedron]", "Sn": "6 Ni at 2.53 Å and 6 Mg at 2.99 Å [icosahedron]"}, "shortest_distances_of_other_pairs_Å": {"Sn–Sn": 3.96}, "lowest_mixture_of_other_formulas": [{"formula": "Mg2Ni3Sn2", "space_group": "R3m", "share_of_atoms": 0.5, "formation_energy_eV_per_atom": -0.277, "structure_is_from": "OQMD"}, {"formula": "MgNi2", "space_group": "P6_3/mmc", "share_of_atoms": 0.357, "formation_energy_eV_per_atom": -0.167, "structure_is_from": "the Materials Project"}, {"formula": "Mg3Ni2Sn", "space_group": "Fd-3m", "share_of_atoms": 0.143, "formation_energy_eV_per_atom": -0.219, "structure_is_by_analogy": true}], "energy_above_that_mixture_meV_per_atom": 7}, "structure": {"cell": {"a": 5.098, "c": 7.92}, "sites": [["Mg", "4f", "1/3", "2/3", 0.0693], ["Ni", "6h", 0.8218, 0.6436, 0.25], ["Sn", "2a", 0, 0, 0]], "relaxed_in": "r²SCAN", "before_relaxation": {"source": "a calculated one from the Open Quantum Materials Database", "space_group": "P6_3/mmc", "cell": {"a": 5.144, "c": 7.951}, "sites": [["Mg", "4f", "1/3", "2/3", 0.0688], ["Ni", "6h", 0.8216, 0.6432, 0.25], ["Sn", "2a", 0, 0, 0]]}}, "notes_on_the_results": {"notes": ["Another structure of this formula, one built by analogy with a form of Mg₂Ni₃Si, in space group R-3m, lies 26 meV per atom above the crystal.", "The relaxed crystal is itself among the listed phases, one from OQMD.", "No lower state came from starting with parallel or opposed spins."]}, "run_times": {"relaxation_and_ground_state": ["The learned potential PET-OMat, first guess at the structure, which DFT may not use (12 atoms): 12 s on 4 vCPUs (AMD EPYC).", "r²SCAN single point, 8 runs (12 atoms): from 10 s (75 k-points, spin-polarised) to 29 s (245 k-points, spin-polarised, light settings) on 4 vCPUs, summing to 2.1 min.", "r²SCAN single point, 4 runs (spin-polarised, light settings): from 11 s (12 atoms, 245 k-points) to 21 s (24 atoms, 120 k-points) on 16 vCPUs (AMD EPYC), summing to 64 s.", "r²SCAN relaxation (12 atoms, 320 k-points, 6 steps): 12 s on 16 vCPUs (AMD EPYC).", "r²SCAN single point with band energies (12 atoms, 320 k-points, bands at 129 k-points): 9 s on 16 vCPUs (AMD EPYC).", "r²SCAN single point with density of states (12 atoms, 144 k-points, 1,152-point k-mesh for the density of states): 33 s on 4 vCPUs (Intel Xeon).", "r²SCAN+SOC single point with density of states (12 atoms, 144 k-points, 1,152-point k-mesh for the density of states): 20 s on 16 vCPUs (AMD EPYC).", "Together these used 40 vCPU-minutes."]}}